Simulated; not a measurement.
{"formula": "MnRh4CuIn2", "space_group": "P4/mmm", "property": "magnetocrystalline anisotropy and orbital moments", "method": {"name": "r²SCAN with spin–orbit coupling, in the projected form, by second variation, summed by tetrahedra", "program": "dft", "known_error": "On 20 ferromagnetic metals in our tests, given their measured structures and orders, it had the measured easy direction for 16 and the anisotropy constant within a factor of two for 10, but another order can reverse its sign. r²SCAN has no unique form for spins that can tilt. On 60 random magnets with small cells, in the DFT code but with smearing, older PAW data and coarser k-meshes, the spin–orbit part in its multicollinear form, which we trust less, differed from the projected form's by a median of 21%, and had the other sign for 6. In the projected form, second variation came within 10% of self-consistent runs for 56 of the 58 of those that had both."}, "notes": ["In the calculated order, spins are opposed in half of the Mn–Mn pairs at 4.39 Å and in all at 6.20 Å. The real crystal's pattern can be another.", "The anisotropy is for 0 K, and includes the dipolar energy. We haven't tested the orbital moments against measurements.", "The remaining notes are on the crystal's structure and ground state.", "A non-collinear magnetic order, of which none was calculated, may be lower.", "r²SCAN can give a metal moments that are too large, or that the real one lacks, and can choose the wrong order."], "structure": {"cell": {"a": 4.385, "c": 6.21}, "sites": [["Mn", "1a", 0, 0, 0], ["Rh", "4i", 0, 0.5, 0.2518], ["Cu", "1d", 0.5, 0.5, 0.5], ["In", "1b", 0, 0, 0.5], ["In", "1c", 0.5, 0.5, 0]], "relaxed_in": "r²SCAN", "starting_structure": "a calculated one from the Open Quantum Materials Database"}, "values": {"anisotropy_constant_MJ_per_m3": 0.22, "anisotropy_energy_meV_per_magnetic_atom": 0.17, "easy_axis": "b", "hard_axis": "a", "direction_is_clear_of_the_k_point_error": true, "orbital_moments_μB": {"spins along b": {"Mn": 0.022, "Rh": -0.006}, "spins along c": {"Mn": 0.025, "Rh": -0.004}}}, "ground_state": {"method": "r²SCAN", "program": "dft", "energy_above_hull_meV_per_atom": 30, "magnetic_order": "antiferromagnetic"}, "notes_on_the_results": {"notes": ["Spin–orbit coupling is added to the collinear state by second variation. In r²SCAN the spin moments within atomic spheres are Mn ±4.00; Rh ±0.13 and 0.00 μB.", "The easiest direction is b. Spins along c cost 0.168 meV per magnetic atom more, and along a, the hardest, 0.578. The barrier between the first two is K = 0.225 MJ/m³, to within about 0.039 from the k-points and how they are summed. The order has less symmetry than the crystal, and this is for the domain whose spins are reversed by the shortest step along b and kept by that along a.", "In meV per magnetic atom, the energy along c less that along b is made of +0.189 from spin–orbit coupling in second variation with smearing, +0.011 from removing the smearing and −0.033 from the dipolar fields between the atoms (without a sample's shape). Half the change in each element's spin–orbit energy is Mn +0.011, Rh +0.190, Cu +0.005, In −0.021. That splits what two elements cause together equally between them, and would add up to the first part if second order were exact.", "Orbital moments are means over a site's atoms, projected on orthogonalised (Löwdin) atomic orbitals, in second variation, and positive where parallel to the atom's spin.", "The dipolar part is summed over the spin density of the run without spin–orbit coupling. It leaves out each atom's field on itself, taking an atom to be all the points that lie nearest to it. With touching spheres as the atoms, it would be −0.032 meV per magnetic atom, in place of −0.033.", "In its projected form, r²SCAN sees the spin density only along the direction that is being tested, so a tilt of the spins away from that direction has no exchange field.", "The finest k-mesh has 1,200 points. The directions' energies are summed on it by tetrahedra, which have no smearing but converge more slowly with the k-mesh. The density, the spin and orbital moments and the elements' shares have a Gaussian smearing of 0.1 eV. The PAW data and the cutoff, of 528 eV, are the defaults of the DFT code."]}, "run_times": {"this_property": ["r²SCAN single point (16 atoms, 150 k-points, spin-polarised): 23 s on 8 vCPUs (Intel Xeon).", "NumPy and SciPy, dipolar sum over the spin density: 6 s on 8 vCPUs (Intel Xeon).", "r²SCAN single point with force-theorem magnetic anisotropy, continued from the converged state (16 atoms, 150 k-points, 1,200-point k-mesh for the non-self-consistent bands, spin-polarised): 3.8 min on 8 vCPUs (Intel Xeon).", "Together these used 34 vCPU-minutes."]}}